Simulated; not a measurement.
{"formula": "Cu2NiO3", "space_group": "Pmmn", "property": "electric field gradients and quadrupole couplings", "method": {"name": "r²SCAN+U (U = 2.4 eV on Ni)", "program": "our DFT code", "known_error": "In our tests on 74 crystals, none a known magnet or with a U, 83 quadrupole couplings lay typically 10% from the measured ones, but small ones can be far off, and in four salts with nearly degenerate d orbitals Fe's Mössbauer splittings were mostly 1.6 to 3 times too large."}, "notes": ["The gradients are for atoms at rest. Vzz is the tensor's principal value of largest size. A coupling is the size of eQVzz/h, for the isotope's tabulated quadrupole moment Q (Stone, IAEA, INDC(NDS)-0833, 2021). A site's number counts its element's sites in the structure's order.", "The gradient at Ni is less sure than the known error says. In our repeats of gradients over 0.3 × 10²¹ V/m² that passed our other checks, our DFT code's and VASP's sizes differed by over a quarter at 17 of 48 sites of Ni and 12 of 44 of Ir, against 4% of all others.", "The gradients are those of the magnetic state, whose order, uneven filling of the orbitals or slight distortion can give a site a gradient or an asymmetry that the structure's symmetry forbids. Where it makes a site's atoms differ, the largest is given. An NQR line leaves out the hyperfine field of that order, which would split it.", "The remaining notes are on the crystal's structure and ground state.", "r²SCAN binds monovalent Cu in oxides too weakly against divalent Cu and the metal, by about 0.1 eV for each Cu atom in our test against measurement. So it makes Cu₂O unstable against CuO and Cu, though the real one is stable.", "r²SCAN+U can choose the wrong magnetic order, or give one to a crystal that really has none."], "caution": "The crystal's structure or ground state is in some doubt; see the notes after the results.", "structure": {"origin_choice": 2, "cell": {"a": 3.996, "b": 9.348, "c": 3.156}, "sites": [["Cu", "4e", 0.25, 0.5868, 0.1704], ["Ni", "2a", 0.25, 0.25, 0.3691], ["O", "2b", 0.25, 0.75, 0.5341], ["O", "4e", 0.25, 0.0968, 0.8833]], "relaxed_in": "r²SCAN+U (U = 2.4 eV on Ni)", "starting_structure": "a calculated one from the Open Quantum Materials Database"}, "values": {"sites": {"Cu": {"Vzz_1e21_V_per_m2": -7.79, "asymmetry": 0.28, "Vzz_axis": "at 86° to its shortest bond (to O)", "isotope": "63Cu", "quadrupole_coupling_size_MHz": 41.4, "highest_NQR_line_MHz": 21.0}, "Ni": {"Vzz_1e21_V_per_m2": -4.02, "asymmetry": 0.14, "isotope": "61Ni", "quadrupole_coupling_size_MHz": 15.7, "highest_NQR_line_MHz": 7.89}, "O1": {"Vzz_1e21_V_per_m2": 2.16, "asymmetry": 0.33, "isotope": "17O", "quadrupole_coupling_size_MHz": 1.34, "highest_NQR_line_MHz": 0.393}, "O2": {"Vzz_1e21_V_per_m2": -4.49, "asymmetry": 0.79, "isotope": "17O", "quadrupole_coupling_size_MHz": 2.78, "highest_NQR_line_MHz": 0.761}}}, "ground_state": {"method": "r²SCAN+U", "program": "our DFT code", "energy_above_hull_meV_per_atom": 47, "magnetic_order": "antiferromagnetic"}, "notes_on_the_results": {"notes": ["By Löwdin's projections, Cu's d orbitals hold 9.35 electrons, and dxy + dx²−y² − (dxz + dyz)/2 − dz² is −0.52, with z along the axis of Vzz. These counts move charge from anions to cations, so they compare only between sites with like neighbours, and to about 0.03 electron. A positive imbalance makes Vzz more positive, but uneven p orbitals, which aren't counted, often outweigh it.", "The remaining notes are on the crystal's structure and ground state.", "The crystal has moments on Cu, which has no U, and in our tests on such compounds the gap in r²SCAN+U was typically a third of HSE06's."]}, "run_times": {"this_property": ["Our DFT code, r²SCAN+U single point with electric field gradients (24 atoms, 160 k-points, spin-polarised): 31 s on 16 vCPUs (AMD EPYC).", "Our DFT code, r²SCAN+U single point (24 atoms, 160 k-points, spin-polarised): 36 s on 16 vCPUs (AMD EPYC).", "Together these used 18 vCPU-minutes."]}}